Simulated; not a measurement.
{"formula": "LiAlB2O5", "space_group": "C2/c", "property": "refractive index and optical absorption", "method": {"name": "r²SCAN by independent particles, moved to HSE06's gap, without excitons, local fields, phonons or spin–orbit coupling", "program": "dft", "known_error": "In our tests on 54 crystals with direct gaps over 1.2 eV, it missed the refractive index measured below the gap by 3% on average, while Abbe numbers were about a quarter too high, and absorption near the edge was often only half the measured."}, "notes": ["The onsets share the error of HSE06's gap. In our tests on 19 crystals other than halides to which it gave over 6 eV, HSE06 missed the measured gap, mostly an edge of absorption, by 0.65 eV on average, and was usually too narrow.", "The remaining notes are on the crystal's structure and ground state.", "The gap in r²SCAN is typically 20 to 30% too narrow, by our tests."], "values": {"refractive_index_at_long_wavelengths": 1.52, "electronic_permittivity": 2.31, "refractive_index_at_589_nm": 1.53, "refractive_index_at_589_nm_by_polarisation": {"at 4° from a": 1.5, "along b": 1.52, "nearly perpendicular to the ab plane": 1.57}, "birefringence_at_long_wavelengths": 0.065, "birefringence_at_589_nm": 0.067, "abbe_number": 78, "onset_of_direct_absorption_at_1_per_μm_eV": 7.61, "onset_above_band_gap_eV": 0.41, "onset_of_direct_absorption_at_10_per_μm_eV": 9.09, "direct_absorption_at_589_nm_per_μm": 0, "efficiency_of_an_ideal_solar_cell_0.5_μm_thick_by_direct_absorption_percent": 0.0}, "structure": {"cell": {"a": 9.903, "b": 10.067, "c": 9.334, "beta": 120.03}, "sites": [["Li", "4e", 0, 0.1201, 0.25], ["Li", "4e", 0, 0.6634, 0.25], ["Al", "8f", 0.1956, 0.3472, 0.1515], ["B", "8f", 0.0671, 0.1695, 0.5274], ["B", "8f", 0.2316, 0.4923, 0.9056], ["O", "8f", 0.0576, 0.2219, 0.1085], ["O", "8f", 0.1194, 0.2051, 0.686], ["O", "8f", 0.1409, 0.0707, 0.4827], ["O", "8f", 0.1569, 0.4832, 0.242], ["O", "8f", 0.1863, 0.3905, 0.9669]], "relaxed_in": "r²SCAN", "starting_structure": "a calculated one from the Materials Project"}, "ground_state": {"method": "r²SCAN", "program": "dft", "energy_above_hull_meV_per_atom": 18, "magnetic_order": "none"}, "notes_on_the_results": {"notes": ["Every transition is moved up by 1.15 eV, which makes the least direct gap 7.22 eV, as in HSE06. The band gap in HSE06 is 7.20 eV, and without phonons nothing is absorbed between the two.", "The transition across r²SCAN's least direct gap, at Γ, is weak: its Kane energy 2|p|²/m is 0.07 eV, as a mean over polarisations. That is summed over the 2 transitions within about 0.03 eV of the lowest. The first transition at that point whose mean Kane energy is 1 eV or more lies 1.43 eV higher.", "Direct absorption that is under 1 per μm, but can still matter in a thick piece, begins at the least direct gap of 7.22 eV.", "Some polarisation reaches 1 per μm at 7.51 eV, and at 8.09 eV all of them do, a spread of 0.58 eV. The first polarisation lies along b and the last along c, 90° apart.", "Up to 14 eV, the mean ε₂, smoothed, has a peak of 2.7 at 10.6 eV."]}, "run_times": {"this_property": ["HSE06 single point with band energies (36 atoms, 18 k-points, bands at 5 k-points): 30 s on 16 vCPUs (AMD EPYC).", "r²SCAN single point with independent-particle optics, 2 runs (36 atoms, 45 k-points): 10 s (1 k-point for the optics, 67 empty bands) and 5.3 min (100 empty bands) on 16 vCPUs.", "Together these used 96 vCPU-minutes."]}}